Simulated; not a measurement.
{"formula": "C8H10MnN12", "space_group": "P-1", "property": "dielectric response", "method": {"name": "r²SCAN+rVV10 finite displacements for the vibrations and the Born charges, by forces and Berry phases, and HSE06 perturbation theory for the electronic permittivity, at 0 K, in its magnetic order", "program": "dft", "known_error": "In our tests of this method on magnetic insulators in which HSE06 gave a value, most of them with a U, the electronic permittivity was typically 5% from the measured one (12 crystals, whose mean errors reached 10%), and the static one typically 7% (15, many measured at room temperature, whose mean errors reached 21%), but no tested crystal was molecular or hydrogen-bonded or was made of layers or chains."}, "notes": ["Perturbation theory here doesn't take r²SCAN with spin, so the electronic permittivity is HSE06's, on the same structure.", "Harmonic stretches of bonds to H lie several per cent above the real ones.", "Any group that turns in the real crystal, and would add to the static permittivity, is held here in one orientation.", "The indices and the reflectance, at normal incidence, hold well below the gap and above the vibrations, and the polarisability is by Clausius and Mossotti's relation. A single permittivity is a mean over directions, and the single index and the reflectance follow from the mean electronic permittivity. The principal indices are listed lowest first, and the birefringence is their spread.", "Tensors have x along a and y in the plane of a and b, and a Born tensor is that of the atom at its site's listed position, with a row for each direction of the field. An element's sites are numbered in the structure's order.", "The listed frequencies are harmonic, at Γ and transverse, with each degenerate set given once. Stability away from Γ wasn't calculated.", "The remaining notes are on the crystal's structure and ground state.", "r²SCAN makes azides too stable beside N₂. So an azide can seem stable though the real one would release energy by giving off N₂.", "Without a U, the gap in r²SCAN+rVV10 of a compound with moments on an open d shell can be several times too narrow.", "r²SCAN+rVV10 can choose the wrong magnetic order, or give one to a crystal that really has none."], "caution": "Some of these results are doubtful; see the notes after them.", "structure": {"cell": {"a": 3.43, "b": 7.633, "c": 12.36, "alpha": 102.11, "beta": 97.06, "gamma": 97.99}, "sites": [["Mn", "1a", 0, 0, 0], ["C", "2i", 0.0245, 0.2989, 0.2138], ["C", "2i", 0.0487, 0.3871, 0.3281], ["C", "2i", 0.1853, 0.0431, 0.265], ["C", "2i", 0.2115, 0.1305, 0.376], ["N", "2i", 0.02, 0.4411, 0.6434], ["N", "2i", 0.0908, 0.1308, 0.1838], ["N", "2i", 0.1444, 0.3001, 0.4088], ["N", "2i", 0.4597, 0.8297, 0.0286], ["N", "2i", 0.4654, 0.3858, 0.8628], ["N", "2i", 0.4952, 0.7194, 0.0837], ["H", "2i", 0.0549, 0.6317, 0.8515], ["H", "2i", 0.07, 0.3938, 0.5632], ["H", "2i", 0.1601, 0.3931, 0.7053], ["H", "2i", 0.2396, 0.9051, 0.2404], ["H", "2i", 0.2883, 0.061, 0.4419]], "relaxed_in": "r²SCAN+rVV10", "starting_structure": "a measured one from the Crystallography Open Database"}, "values": {"static_permittivity": 4.22, "electronic_permittivity": 2.92, "ionic_permittivity": 1.3, "refractive_index": 1.71, "principal_refractive_indices": [1.498, 1.705, 1.901], "birefringence": 0.404, "reflectance_below_the_gap": 0.069, "electronic_polarisability_Å3_per_formula_unit": 28.8, "static_permittivity_tensor": [[3.57, -0.36, 0], [-0.36, 4.86, -0.27], [0, -0.27, 4.23]], "electronic_permittivity_tensor": [[2.36, -0.36, 0], [-0.36, 3.42, -0.24], [0, -0.24, 2.98]], "born_charges_e": [{"site": "Mn", "mean": 2.39, "tensor": [[2.48, -0.12, -0.19], [-0.02, 2.26, 0.47], [0, -0.34, 2.44]]}, {"site": "C1", "mean": -0.04, "tensor": [[0.01, 0.11, 0.3], [0.12, -0.2, -0.98], [-0.04, 0.06, 0.08]]}, {"site": "C2", "mean": 0.88, "tensor": [[0.69, -0.55, -0.32], [-0.6, 1.85, 0.9], [-0.18, 0.56, 0.09]]}, {"site": "C3", "mean": -0.27, "tensor": [[-0.09, 0.03, -0.26], [0.05, -0.29, 0.59], [0.04, -0.09, -0.41]]}, {"site": "C4", "mean": 0.41, "tensor": [[0.11, -0.17, 0.19], [-0.14, 0.48, -0.43], [-0.11, 0.39, 0.63]]}, {"site": "N1", "mean": -1.23, "tensor": [[-0.77, 0.46, 0.25], [0.12, -1.91, -0.46], [0.16, -0.48, -1.01]]}, {"site": "N2", "mean": -0.28, "tensor": [[-0.35, -0.17, 0.15], [-0.2, 0.15, -0.29], [0.06, -0.18, -0.65]]}, {"site": "N3", "mean": -0.75, "tensor": [[-0.56, 0.2, -0.01], [0.24, -0.88, 0.26], [0.28, -0.56, -0.8]]}, {"site": "N4", "mean": -1.45, "tensor": [[-0.97, 0.25, -0.12], [0.25, -2.22, 0.86], [-0.16, 0.92, -1.16]]}, {"site": "N5", "mean": -1.09, "tensor": [[-0.29, 0.22, -0.18], [0.35, -1.96, 1.14], [-0.23, 1.02, -1.03]]}, {"site": "N6", "mean": 1.24, "tensor": [[-0.15, -0.4, 0.22], [-0.5, 2.77, -1.78], [0.28, -1.65, 1.09]]}, {"site": "H1", "mean": 0.16, "tensor": [[0.17, 0.01, 0.02], [0, 0.2, 0.07], [0.03, -0.03, 0.12]]}, {"site": "H2", "mean": 0.61, "tensor": [[0.33, 0.02, -0.29], [0.12, 0.19, 0.29], [-0.23, 0.29, 1.32]]}, {"site": "H3", "mean": 0.48, "tensor": [[0.35, -0.07, 0.19], [0.07, 0.66, -0.53], [0.16, -0.22, 0.43]]}, {"site": "H4", "mean": 0.1, "tensor": [[0.18, 0.05, -0.01], [0.06, 0.05, -0.02], [-0.02, 0.05, 0.08]]}, {"site": "H5", "mean": 0.02, "tensor": [[0.1, 0.07, -0.05], [0.08, -0.03, 0.14], [-0.04, 0.09, 0]]}], "infrared_active_frequencies_cm-1": [40, 81, 89, 105, 123, 137, 158, 198, 224, 230, 243, 261, 427, 463, 544, 580, 611, 621, 634, 670, 737, 772, 824, 892, 916, 954, 1035, 1091, 1119, 1208, 1307, 1351, 1355, 1383, 1471, 1517, 1567, 1624, 1678, 2165, 3126, 3198, 3204, 3276, 3521], "permittivity_that_each_adds": [0.01, 0.07, 0.07, 0.08, 0.07, 0.02, 0.03, 0.03, 0.18, 0.01, 0.22, 0.17, 0.02, 0.03, 0.01, 0.07, 0.02, 0.03, 0.0, 0.0, 0.04, 0.01, 0.01, 0.0, 0.0, 0.0, 0.01, 0.0, 0.0, 0.0, 0.0, 0.0, 0.0, 0.0, 0.01, 0.0, 0.01, 0.0, 0.01, 0.05, 0.0, 0.0, 0.0, 0.02, 0.01], "other_optical_frequencies_cm-1": [58, 74, 94, 103, 117, 139, 150, 178, 189, 208, 221, 246, 430, 435, 550, 579, 608, 621, 632, 673, 719, 762, 825, 893, 916, 962, 1035, 1086, 1119, 1210, 1304, 1352, 1357, 1380, 1482, 1512, 1556, 1630, 1681, 2179, 3129, 3198, 3204, 3235, 3525], "highest_polar_longitudinal_frequency_cm-1": 3536}, "ground_state": {"method": "r²SCAN+rVV10", "program": "dft", "energy_above_hull_meV_per_atom": 242, "magnetic_order": "ferromagnetic", "kind_of_order_is_decided_in_this_method": false}, "notes_on_the_results": {"notes": ["Of the 1.30 that the ions add to the mean permittivity, 0.22 comes from the vibration at 243 cm⁻¹ (kinetic energy 51% N and 47% Mn), 0.18 from that at 224 cm⁻¹ (52% Mn and 46% N) and 0.17 from that at 261 cm⁻¹ (60% N and 38% Mn). The polar vibrations' mean frequency, weighted by what each adds and taken over inverse squares, is 171 cm⁻¹. That leaves out those under 81 cm⁻¹, which together add only 0.01.", "The lowest optical vibration's kinetic energy is 53% N, 22% Mn and 20% C, and the highest one's 92% H.", "The lowest vibration at Γ, at 40 cm⁻¹, is too near zero to tell whether the crystal would distort.", "Where the gap without exact exchange is narrow or closed, as it is here, HSE06's electronic permittivity can be far off.", "The structure's symmetry forbids piezoelectricity.", "For comparison, the crystal was relaxed again and calculated wholly in PBEsol, with a U of 3.9 eV on Mn, without dispersion forces. Its volume there is 9.6% larger. Its gap on the k-mesh is then 1.71 eV. That gives a mean electronic permittivity of 2.88 and a static one of 4.21, with the lowest vibration at 38 cm⁻¹. That relaxation, and any run in PBEsol with phonons or Berry phases, count in this record's times, but not in its values.", "The remaining notes are on the crystal's structure and ground state.", "The magnetic order is undecided, since the lowest states are too close to rank with confidence."]}, "run_times": {"this_property": ["r²SCAN+rVV10 finite-difference Γ-point phonons with their ground state (31 atoms, 56 k-points, spin-polarised): 11 min on 16 vCPUs (AMD EPYC).", "r²SCAN+rVV10 single point with Berry-phase polarisation, 94 runs (31 atoms, 108 k-points, spin-polarised): 10 to 59 s each on 16 vCPUs, summing to 37 min.", "HSE06 single point (31 atoms, 16 k-points, spin-polarised): 28 s on 16 vCPUs (AMD EPYC).", "HSE06 DFPT permittivity and Born charges with their ground state (31 atoms, 16 k-points, further k-points of its own for the field's response, spin-polarised): 2.9 min on 32 vCPUs (AMD EPYC).", "PBEsol+U single point (31 atoms, 36 k-points, spin-polarised): 6 s on 16 vCPUs (AMD EPYC).", "PBEsol+U relaxation, 3 runs (31 atoms, spin-polarised): from 13 s (32 k-points, 2 steps) to 28 s (36 k-points, 15 steps) on 16 vCPUs (AMD EPYC), summing to 64 s.", "PBEsol+U single point with band energies, 2 runs (31 atoms, 132 k-points, spin-polarised): 22 s (bands at 45 k-points) and 40 s (bands at 142 k-points) on 16 vCPUs (AMD EPYC).", "PBEsol+U DFPT Γ-point phonons, permittivity and Born charges with their ground state (31 atoms, 48 k-points, further k-points of its own for the field's response, spin-polarised): 2.0 min on 16 vCPUs (AMD EPYC).", "Together these used 16 vCPU-hours."]}}